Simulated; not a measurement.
{"formula": "Nb2GaC", "space_group": "P6_3/mmc", "property": "plasma frequency and Fermi velocity", "method": {"name": "r²SCAN", "program": "The DFT code and BoltzTraP2 26.3.1", "known_error": "In our tests on 28 metals, its plasma frequencies missed the measured ones by 13% in the median and were mostly too high, most of all in the magnets Fe and FeSn, at 1.7 and 2.6 times the measured."}, "notes": ["BoltzTraP2 interpolated the bands from 340 irreducible k-points. The sums over the Fermi surface are at 300 K, without spin–orbit coupling. The plasma frequency is Drude's, unscreened. All electrons are taken to have one mean free path λ, which isn't calculated. Correlations that make electrons heavier are left out."], "structure": {"cell": {"a": 3.139, "c": 13.551}, "sites": [["Nb", "4f", "1/3", "2/3", 0.59], ["Ga", "2c", "1/3", "2/3", 0.25], ["C", "2a", 0, 0, 0]], "relaxed_in": "r²SCAN", "starting_structure": "a calculated one from the Materials Project"}, "values": {"plasma_frequency_eV": 4.52, "rms_fermi_velocity_1e5_m_per_s": 5.07, "resistivity_times_mean_free_path_1e-16_ohm_m2": 13.4, "lowest_plasma_frequency_eV": 2.83, "highest_plasma_frequency_eV": 5.17, "resistivity_times_mean_free_path_along_best_axis_1e-16_ohm_m2": 10.8, "resistivity_times_mean_free_path_along_worst_axis_1e-16_ohm_m2": 26.5}, "ground_state": {"method": "r²SCAN", "program": "dft", "energy_above_hull_meV_per_atom": 0, "magnetic_order": "none"}, "notes_on_the_results": {"notes": ["The plasma frequency is 5.17 eV in the ab plane and 2.83 along c, with a root mean square of 4.52.", "The resistivity times λ is 10.8 × 10⁻¹⁶ Ω m² in the ab plane and 26.5 along c, with a harmonic mean of 13.4."]}, "run_times": {"this_property": ["r²SCAN single point with band energies, 2 runs (8 atoms, 441 k-points): 6 s (bands at 81 k-points) and 26 s (bands at 144 k-points) on 4 vCPUs.", "r²SCAN single point with band energies, 3 runs (8 atoms, 441 k-points): from 4 s (bands at 340 k-points) to 6 s (bands at 320 k-points) on 16 vCPUs (AMD EPYC), summing to 15 s.", "BoltzTraP2, band interpolation and Boltzmann transport, 3 runs (8 atoms, 5 bands): from 9 s (81 irreducible k-points) to 10 s (340 irreducible k-points) on 4 vCPUs (AMD EPYC), summing to 28 s.", "Together these used 8.0 vCPU-minutes."]}}